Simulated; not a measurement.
{"material": "amorphous SiO₂/largely crystalline HfO₂ with an oxide layer of 75% Ac and 25% Pb", "family": "dipole layers between amorphous silica and largely crystalline hafnia", "design": {"dopant": "Pb", "codopant": "Ac", "share": 75}, "added_cations_1e14_per_cm2": {"Ac": 5.44, "Pb": 1.81}, "method": "Learned potentials made this structure. NEP89 quenched the two films, and PET-MAD relaxed them, and then, with every mass set to 25 u, melted the middle of the stack at 5000 K, held it at 3200 K for 4.5 ps, cooled it to 1400 K in 9 ps and then to 100 K, and relaxed it. r²SCAN at 500 eV (PAW, Γ point, dipole correction) then relaxed it for up to 12 steps, towards 0.12 eV/Å. Atoms tagged 0 stayed where the potentials put them, and those tagged 2 moved as one body. The undoped stacks' and crystalline oxides' values were calculated beforehand in the DFT code, with the same PAW files. A threshold shift is the vacuum step of a blank, which is the same stack with a layer of HfO₂, less this stack's.", "check_against_measurements": "This method missed its check: for six elements, differences between mean shifts were 0.32 V off, where 0.25 was allowed and predicting no change gives 0.44. That supports a large change's direction, and not its size. The other quantities are unchecked. No measured shift was compared for Ac. No measured shift was compared for Pb.", "limits": "There is no silicon channel, gate metal or fixed charge, and the layer was put at the interface by hand. The potentials have no explicit long-range electrostatics. PET-MAD's energies favour large dipoles more than r²SCAN's do, so it probably exaggerates differences between layers. The slab's free faces can set its gap. The melt's height is fixed by an assumed volume for each oxide, which the added thickness mostly repeats.", "note": "This is one small glass. Its step scatters from glass to glass by 0.6 to 1.2 V, depending on the layer, so only the mean of many is a prediction. A state's shares are as the DFT code divides it among the atoms, and another division would give other shares.", "zero_of_the_shifts": "The blank only adds HfO₂ to HfO₂, which should shift nothing, yet its vacuum step lies 0.26 ± 0.05 V from that of the stack with no layer, for an unknown cause. So the zero of these shifts is unsure by about that much, and those from the blank were mostly more negative than the measured ones.", "threshold_shift_of_all_cells_V": {"mean": -0.815, "standard_error": 0.072, "cells": 127, "mean_from_the_stack_with_no_layer": -0.549}, "r2SCAN": {"vacuum_step_hafnia_less_silica_eV": -2.011, "slab_gap_eV": 3.586, "highest_filled_state_shares": {"O": 0.94, "Si": 0.01, "Hf": 0.01, "Ac": 0.04, "Pb": 0.0}, "lowest_empty_state_shares": {"O": 0.42, "Si": 0.0, "Hf": 0.49, "Ac": 0.0, "Pb": 0.09}, "threshold_shift_V": 0.008, "largest_force_left_eV_per_angstrom": 0.116, "dopants": {"Ac": {"effective_coordination_number": 5.6, "oxygen_bond_angstrom": 2.541, "share_of_its_oxygens_on_Si": 0.64, "share_of_its_oxygens_on_Hf": 0.46}, "Pb": {"effective_coordination_number": 3.71, "oxygen_bond_angstrom": 2.37, "share_of_its_oxygens_on_Si": 0.5, "share_of_its_oxygens_on_Hf": 0.62}}, "Si_O_Si_bridges": 41, "oxygens_on_one_Si": 15, "O_O_bonds": 0}, "structure_from_the_learned_potentials": {"cell_angstrom": [10.5, 10.5, 30.0], "elements": "O O Si O Si Si Si O O O O Si O O O O O O O Si O Si O Si O Si Si O O Si O Si O O O O O Si O O Si O Si Si O O Si O O O O Si Si O O O Si O Si O O O O O O O O Si O Si Si O Hf O O Hf O Hf O O Hf O Hf O O O O O Hf Hf O O Hf O O O O Hf O O Hf O O O O O O O Hf Hf O O O O Hf O Hf O Hf Hf O O Hf Hf Hf O O Hf O O Hf O Hf O O O O Hf O Hf O O O O O Ac Pb O Ac O Ac Ac O O O O Pb O O O Ac Ac O", "tags": "0111000110110110100101010110110110111100010001011111101100011000100111012211111112222121122112112121121111221221212222211222112122222111221121211111111111111111111", "positions_angstrom": [[1.367, 3.552, 9.054], [0.426, 5.031, 10.749], [6.79, 5.045, 9.606], [5.175, 2.574, 11.146], [2.68, 0.043, 7.259], [1.785, 3.06, 7.558], [7.221, 2.867, 5.943], [4.536, 6.786, 12.656], [9.039, 9.954, 10.976], [1.906, 1.447, 7.491], [6.893, 7.909, 12.632], [3.323, 7.698, 12.105], [5.672, 4.278, 8.646], [1.488, 2.882, 14.246], [4.336, 3.874, 13.305], [3.459, 10.0, 8.605], [5.245, 9.762, 13.903], [0.466, 3.497, 6.633], [2.461, 7.602, 8.585], [2.523, 1.631, 14.178], [6.526, 1.433, 5.542], [1.356, 9.305, 13.577], [8.234, 2.994, 7.295], [7.589, 10.443, 10.43], [9.153, 5.465, 6.565], [6.089, 6.51, 12.236], [8.239, 10.037, 15.782], [6.089, 9.77, 6.776], [7.528, 1.527, 10.242], [6.567, 9.475, 13.123], [8.081, 5.749, 8.884], [10.377, 9.068, 10.84], [0.327, 2.466, 11.38], [5.876, 3.805, 6.156], [2.835, 8.628, 13.361], [10.079, 7.5, 11.207], [6.118, 6.157, 10.644], [1.174, 3.584, 10.643], [10.291, 7.312, 7.878], [7.688, 7.738, 7.353], [4.943, 3.433, 7.466], [0.443, 8.411, 14.527], [8.811, 6.591, 7.686], [9.366, 3.856, 6.413], [3.839, 0.305, 6.111], [3.784, 8.462, 10.761], [5.399, 0.698, 6.508], [1.575, 0.289, 14.215], [7.285, 2.354, 12.758], [6.865, 5.516, 13.233], [2.072, 6.754, 11.76], [0.522, 6.252, 11.752], [6.807, 2.588, 11.23], [5.242, 8.067, 8.566], [7.384, 3.975, 10.651], [2.704, 3.685, 11.266], [3.756, 8.474, 9.137], [8.5, 3.417, 5.023], [6.584, 8.789, 7.943], [1.869, 1.495, 19.973], [0.776, 9.613, 12.079], [1.533, 9.385, 6.962], [3.312, 3.668, 7.256], [7.314, 9.8, 8.992], [6.86, 10.467, 16.579], [0.505, 9.265, 9.355], [5.182, 1.82, 7.698], [3.412, 2.557, 16.967], [9.968, 1.845, 18.733], [3.889, 2.923, 12.065], [1.046, 8.33, 8.141], [6.574, 10.175, 11.659], [8.52, 9.635, 23.442], [5.022, 0.57, 24.97], [6.029, 7.686, 15.8], [1.067, 0.73, 18.206], [0.21, 9.57, 19.024], [3.603, 5.528, 17.745], [8.564, 9.203, 21.296], [4.914, 9.599, 21.416], [10.309, 2.537, 20.627], [10.268, 5.502, 23.161], [1.516, 4.383, 23.446], [3.27, 0.247, 23.158], [3.269, 5.494, 23.152], [2.0, 9.921, 17.016], [10.27, 0.252, 23.15], [3.279, 8.947, 19.584], [0.87, 5.564, 19.809], [6.77, 6.97, 24.543], [1.518, 0.569, 24.971], [3.128, 7.167, 16.75], [3.203, 0.068, 20.762], [1.516, 3.011, 24.92], [4.556, 1.449, 17.569], [6.644, 2.901, 19.449], [5.015, 3.012, 24.924], [7.117, 7.057, 17.211], [3.268, 2.968, 22.964], [1.328, 5.441, 17.875], [6.625, 1.861, 21.058], [8.517, 5.822, 24.977], [5.442, 7.137, 20.791], [1.428, 7.069, 21.092], [10.043, 7.028, 19.387], [8.586, 1.899, 21.268], [10.269, 8.225, 22.964], [6.769, 8.224, 22.96], [6.693, 8.838, 20.608], [10.27, 6.972, 24.549], [5.019, 5.821, 24.966], [5.056, 4.262, 21.329], [10.27, 2.976, 22.963], [8.947, 3.522, 14.676], [3.27, 6.967, 24.539], [3.269, 8.22, 22.955], [10.271, 1.719, 24.544], [6.771, 0.251, 23.153], [6.77, 1.717, 24.548], [3.437, 3.418, 20.546], [7.31, 2.819, 16.839], [8.521, 0.569, 24.97], [1.519, 9.634, 23.442], [3.27, 1.717, 24.548], [10.413, 8.512, 20.694], [3.522, 3.47, 18.561], [8.519, 8.264, 24.916], [3.483, 7.471, 20.896], [5.019, 8.262, 24.914], [8.521, 3.011, 24.918], [5.019, 4.379, 23.445], [6.77, 5.498, 23.154], [8.52, 4.386, 23.448], [3.572, 1.652, 15.411], [6.668, 0.272, 19.755], [9.799, 4.26, 19.885], [1.522, 8.262, 24.915], [5.021, 9.633, 23.442], [4.454, 1.679, 20.841], [6.483, 1.461, 17.969], [1.522, 5.821, 24.972], [1.498, 9.726, 21.418], [6.764, 2.972, 22.967], [7.177, 8.077, 18.902], [7.896, 9.787, 14.106], [0.701, 7.967, 17.099], [2.559, 4.918, 14.3], [3.295, 1.563, 12.747], [9.724, 1.815, 13.325], [8.476, 5.8, 16.404], [4.322, 9.362, 16.011], [9.648, 3.579, 16.9], [5.634, 5.793, 17.983], [1.786, 2.312, 17.138], [0.075, 5.822, 13.223], [3.79, 4.057, 16.244], [6.677, 5.33, 20.063], [8.68, 8.536, 16.312], [1.533, 3.987, 21.181], [3.175, 5.73, 19.798], [8.784, 6.959, 14.189], [6.496, 3.625, 14.674], [9.387, 0.658, 15.837]]}, "structure_after_r2SCAN": {"cell_angstrom": [10.5, 10.5, 30.0], "elements": "O O Si O Si Si Si O O O O Si O O O O O O O Si O Si O Si O Si Si O O Si O Si O O O O O Si O O Si O Si Si O O Si O O O O Si Si O O O Si O Si O O O O O O O O Si O Si Si O Hf O O Hf O Hf O O Hf O Hf O O O O O Hf Hf O O Hf O O O O Hf O O Hf O O O O O O O Hf Hf O O O O Hf O Hf O Hf Hf O O Hf Hf Hf O O Hf O O Hf O Hf O O O O Hf O Hf O O O O O Ac Pb O Ac O Ac Ac O O O O Pb O O O Ac Ac O", "tags": "0111000110110110100101010110110110111100010001011111101100011000100111012211111112222121122112112121121111221221212222211222112122222111221121211111111111111111111", "positions_angstrom": [[1.367, 3.552, 9.054], [0.398, 5.101, 10.67], [6.784, 5.053, 9.603], [5.136, 2.605, 11.036], [2.68, 0.043, 7.259], [1.785, 3.06, 7.558], [7.221, 2.867, 5.943], [4.529, 6.797, 12.623], [9.068, 10.034, 10.951], [1.906, 1.447, 7.491], [6.9, 7.917, 12.57], [3.335, 7.73, 12.076], [5.672, 4.278, 8.646], [1.498, 2.898, 14.197], [4.336, 3.904, 13.215], [3.459, 10.0, 8.605], [5.289, 9.804, 13.843], [0.466, 3.497, 6.633], [2.461, 7.602, 8.585], [2.535, 1.651, 14.1], [6.526, 1.433, 5.542], [1.376, 9.333, 13.53], [8.234, 2.994, 7.295], [7.606, 10.486, 10.4], [9.153, 5.465, 6.565], [6.078, 6.525, 12.195], [8.306, 10.004, 15.71], [6.089, 9.77, 6.776], [7.504, 1.559, 10.162], [6.607, 9.479, 13.074], [8.081, 5.749, 8.884], [10.382, 9.11, 10.839], [0.288, 2.512, 11.325], [5.876, 3.805, 6.156], [2.853, 8.64, 13.347], [10.06, 7.55, 11.239], [6.098, 6.181, 10.6], [1.14, 3.641, 10.628], [10.291, 7.312, 7.878], [7.688, 7.738, 7.353], [4.943, 3.433, 7.466], [0.427, 8.423, 14.424], [8.811, 6.591, 7.686], [9.366, 3.856, 6.413], [3.839, 0.305, 6.111], [3.814, 8.515, 10.752], [5.399, 0.698, 6.508], [1.587, 0.314, 14.164], [7.222, 2.298, 12.695], [6.852, 5.508, 13.154], [2.085, 6.819, 11.653], [0.55, 6.294, 11.703], [6.768, 2.59, 11.177], [5.242, 8.067, 8.566], [7.371, 3.993, 10.652], [2.661, 3.761, 11.259], [3.756, 8.474, 9.137], [8.5, 3.417, 5.023], [6.584, 8.789, 7.943], [1.921, 1.396, 19.801], [0.83, 9.668, 12.024], [1.533, 9.385, 6.962], [3.312, 3.668, 7.256], [7.314, 9.8, 8.992], [6.922, 10.396, 16.516], [0.505, 9.265, 9.355], [5.182, 1.82, 7.698], [3.471, 2.517, 16.858], [9.981, 1.774, 18.623], [3.869, 2.958, 11.985], [1.046, 8.33, 8.141], [6.603, 10.193, 11.619], [8.586, 9.565, 23.322], [5.088, 0.5, 24.849], [6.148, 7.576, 15.656], [1.067, 0.667, 18.012], [0.284, 9.5, 18.917], [3.671, 5.484, 17.626], [8.635, 9.145, 21.194], [4.969, 9.542, 21.305], [10.361, 2.471, 20.463], [10.333, 5.433, 23.041], [1.581, 4.314, 23.326], [3.336, 0.177, 23.038], [3.334, 5.424, 23.031], [2.013, 9.858, 16.856], [10.336, 0.182, 23.03], [3.375, 8.862, 19.454], [0.936, 5.503, 19.692], [6.835, 6.9, 24.423], [1.583, 0.499, 24.85], [3.203, 7.103, 16.635], [3.256, 0.001, 20.592], [1.581, 2.941, 24.8], [4.604, 1.392, 17.461], [6.65, 2.853, 19.35], [5.08, 2.942, 24.804], [7.201, 7.029, 17.115], [3.333, 2.898, 22.844], [1.396, 5.387, 17.765], [6.668, 1.808, 20.934], [8.582, 5.753, 24.856], [5.508, 7.073, 20.696], [1.496, 7.013, 20.98], [10.09, 6.951, 19.309], [8.637, 1.883, 21.148], [10.334, 8.156, 22.843], [6.834, 8.154, 22.84], [6.758, 8.788, 20.505], [10.335, 6.903, 24.428], [5.085, 5.751, 24.845], [5.112, 4.206, 21.217], [10.336, 2.906, 22.842], [8.917, 3.58, 14.571], [3.335, 6.898, 24.419], [3.335, 8.15, 22.835], [10.336, 1.649, 24.424], [6.836, 0.181, 23.032], [6.836, 1.647, 24.428], [3.499, 3.353, 20.425], [7.336, 2.769, 16.763], [8.586, 0.499, 24.85], [1.584, 9.564, 23.322], [3.335, 1.647, 24.428], [10.477, 8.446, 20.562], [3.577, 3.41, 18.457], [8.584, 8.194, 24.796], [3.551, 7.397, 20.776], [5.084, 8.192, 24.793], [8.587, 2.941, 24.798], [5.084, 4.31, 23.325], [6.836, 5.429, 23.034], [8.585, 4.316, 23.328], [3.625, 1.656, 15.3], [6.722, 0.218, 19.661], [9.869, 4.203, 19.753], [1.587, 8.193, 24.794], [5.086, 9.564, 23.322], [4.501, 1.612, 20.74], [6.532, 1.406, 17.853], [1.587, 5.752, 24.852], [1.581, 9.655, 21.306], [6.83, 2.902, 22.847], [7.231, 8.047, 18.816], [7.954, 9.785, 14.038], [0.718, 7.86, 16.975], [2.545, 4.93, 14.202], [3.279, 1.591, 12.653], [9.701, 1.802, 13.258], [8.6, 5.811, 16.398], [4.361, 9.314, 15.929], [9.697, 3.547, 16.772], [5.7, 5.76, 17.925], [1.849, 2.262, 17.038], [0.181, 5.822, 13.178], [3.87, 4.021, 16.155], [6.755, 5.28, 19.936], [8.737, 8.51, 16.246], [1.597, 3.91, 21.07], [3.235, 5.671, 19.687], [8.776, 6.891, 14.098], [6.446, 3.594, 14.612], [9.446, 0.637, 15.796]]}, "run_times": ["melt and quench of 2 cells with the learned potential PET-MAD, 64 runs (163 atoms): 2,033 to 6,212 s each on 4 vCPUs (AMD EPYC, Intel Xeon).", "r²SCAN relaxation, 128 runs (163 atoms): 341 to 1,994 s each on 16 vCPUs (AMD EPYC, Intel Xeon).", "HSE06 single point, 4 runs (163 atoms): 802 to 1,280 s each on 16 vCPUs (AMD EPYC, Intel Xeon)."]}